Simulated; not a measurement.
{"step": "NH2* → NH* + H*", "face": "C49-TiSi₂(021)", "about": "Part of a network of reactions for the thermal atomic layer deposition of TiSi2 on itself. The slab was cut from the crystal at rev-vdW-DF2's lattice (a = 3.537, b = 13.585, c = 3.572 Å), and is 8.6 Å thick, with its lowest 56% of atoms held and Si outermost. In rev-vdW-DF2 it had the lowest surface energy, by only 0.1%, of 34 endings of 9 low-index faces that aren't polar, each in its smallest cell, at chemical potentials midway between those of the film's equilibria with its two neighbouring solids. In rev-vdW-DF2's tests of this slab with Cl, CO and an adatom, a finer k-mesh than the energies' moved an energy of adsorption by up to 0.010 eV (0.7%), a wider cell (where the site was the same) by 0.01 eV (0.8%), and more held layers by 0.04 eV (3.3%), where the percentages are of those energies' mean size. By rev-vdW-DF2's static energies this ending would take up more Si even at the film's Si-poor limit, so a lone fragment here binds to a face that would probably be partly covered. The solid TiSi2 of a cycle's reactions is the usual form, against which this one's static energy is -0.015 eV an atom in rev-vdW-DF2. The film is taken to be this form of the crystal, though it may grow in another, or be amorphous.", "method": "Plane-wave PAW DFT in our DFT code. rev-vdW-DF2 made the structures and vibrations, from starts that learned potentials proposed, and r²SCAN+rVV10, optB88-vdW and RPBE are single points on those structures. optB88-vdW is close kin to rev-vdW-DF2, so their agreement shows little, and RPBE has no dispersion, so it binds large fragments too weakly. A star marks what is adsorbed. Each fragment is alone in its cell on a clean face, where a film that grows is crowded and rough. Energies are electronic, with no zero-point energy unless they say so. The slab is Ti30Si60, with its lowest 50 atoms held, in a cell of 1.36 nm² by 22.5 Å, with a dipole correction. Its k-mesh is 2×2 shifted for structures and 3×3 for energies, which are extrapolated from a Gaussian smearing of 0.2 eV. Each energy had a search for lower electronic states. rev-vdW-DF2's also tested for a magnet, and the other methods have spin only where it found one. Wavenumbers are with the slab held still, so by the reduced mass the stretch of a bond to one of its atoms is too low, by up to about half where that atom is much the lighter. Reactants and products are each at their lowest found, and apart, from runs that aren't among those timed here. Atoms count as bonded within 1.22 times the sum of their covalent radii plus 0.1 Å, and hollows of different stacking aren't told apart.", "search": "The learned potential PET-MAD began 18 scans and 40 guesses with the bonds half made, and refined the lowest, which it also tried at 24 other places. Another learned potential climbed from 32 copies of the lowest tops. DFT tried 2 of the lowest paths, and a lower one may exist. Moves between sites and conformers are taken to be faster than the step. One calculator jumped between all these structures, which is the likely cause of any warning on its trajectory's energy.", "known_errors": ["Against 15 barriers of small molecules on Ru, Rh, Ir and NiAl, derived from measurements (three are those of functionals that match molecular beams, one of them RPBE), the mean absolute error was 0.41 eV (46% of the mean size) in rev-vdW-DF2, 0.50 (55%) in r²SCAN+rVV10, 0.35 (39%) in optB88-vdW and 0.16 (18%) in RPBE. On average rev-vdW-DF2 put the 7 from the gas 0.56 eV (77%) too low, the 5 splittings on the surface 0.29 eV (31%) too low and the 3 recombinations 0.28 eV (22%) too high. In rev-vdW-DF2, 29 differences between them of over 0.2 eV (0.87 on average) were 58% off, and 86% had the right sign. So rev-vdW-DF2 missed our pass mark (0.2 eV and 25%, with differences under 50% off and 85% right in sign). RPBE met it. Trends between faces are barely tested. No measured case had a halogen, a precursor or a large ligand, or was on Mo or a silicide.", "A random 162 steps were searched again on PET-MAD alone, about three times as hard and from another seed. In rev-vdW-DF2 its top was over 0.1 eV lower (about 14% of a typical barrier) in 24, and that much higher in 11. Only 10 of the lower ones were converged saddles that lead to the products, and those were at most 0.5 eV lower.", "As a test of the program alone, VASP made r²SCAN+rVV10 single points on the same structures for 1099 steps of smaller fragments without spin. Its barriers differed from our DFT code's by a mean 0.004 eV (0.6% of their mean size), and by at most 0.03."], "outcome": "The top is a saddle that was converged on DFT's forces, with a negative curvature along its mode. DFT relaxations from its two sides gave the structures before and after it. Those could stop at 0.05 eV/Å, so either may be a shelf and no true minimum.", "top_above_the_reactants_eV": {"rev-vdW-DF2": 1.16, "r²SCAN+rVV10": 1.31, "optB88-vdW": 1.18, "RPBE": 1.29, "range": "0.15 eV, 12% of their mean size (0.15 eV without RPBE)"}, "reaction_energy_eV": {"rev-vdW-DF2": 0.1, "r²SCAN+rVV10": 0.17, "optB88-vdW": 0.06, "RPBE": 0.25, "range": "0.19 eV, 131% of their mean size (0.11 eV without RPBE)", "signs": "agree"}, "rates": {"about": "By transition-state theory, at kT/h over the highest in free energy of the top and the two sides, with no tunnelling, diffusion or count of equivalent paths. Where two fragments meet, a constant is per site, and is to be multiplied by both coverages. The adsorbate's atoms vibrate harmonically on a rigid slab, with imaginary modes and those under 50 cm⁻¹ raised to that, which understates the entropy of what is loosely bound.", "°C": [200, 300, 400], "forward": {"rev-vdW-DF2_zero_point_change_to_the_top_eV": -0.18, "rev-vdW-DF2_prefactor_over_the_top_at_300_°C_per_s": "5.9e+12", "log10_rate_constant_per_s": {"rev-vdW-DF2": [2.3, 4.2, 5.5], "r²SCAN+rVV10": [0.7, 2.9, 4.4], "optB88-vdW": [2.1, 4.0, 5.3], "RPBE": [0.9, 3.0, 4.5], "range": [1.6, 1.3, 1.1], "range_without_RPBE": [1.6, 1.3, 1.1]}}, "backward": {"rev-vdW-DF2_zero_point_change_to_the_top_eV": -0.03, "rev-vdW-DF2_prefactor_over_the_top_at_300_°C_per_s": "8.5e+12", "log10_rate_constant_per_s": {"rev-vdW-DF2": [2.0, 4.0, 5.3], "r²SCAN+rVV10": [1.2, 3.3, 4.7], "optB88-vdW": [1.4, 3.4, 4.9], "RPBE": [2.2, 4.1, 5.4], "range": [1.0, 0.8, 0.7], "range_without_RPBE": [0.8, 0.7, 0.6]}}}, "in_rev-vdW-DF2": {"apart": {"NH2*": "N to 1 Si and 1 Ti", "H*": "H to 1 Si", "NH*": "N to 1 Si and 2 Ti"}, "along_the_path": {"before": {"eV_against_the_top_on_the_structures_mesh": -0.49, "parting_N1–H3_Å": 1.03, "bonded": "N to 1 Si and 1 Ti"}, "top": {"eV_against_the_top_on_the_structures_mesh": 0.0, "parting_N1–H3_Å": 1.37, "bonded": "N to 1 Si and 2 Ti; H to 1 Ti"}, "after": {"eV_against_the_top_on_the_structures_mesh": -1.0, "parting_N1–H3_Å": 2.61, "bonded": "N to 1 Si and 2 Ti; H to 1 Si"}}, "at_the_top": {"bonds_to_the_slab_Å": {"N1–Si(s)": [1.81], "N1–Ti(s)": [2.24, 2.32], "H3–Ti(s)": [1.91]}, "own_bonds_Å": {"N1–H2": 1.03}, "bader_charge_e": -1.11, "bader_charges_e": {"N1": -1.55, "H2": 0.39, "H3": 0.04}, "work_function_eV": {"clean": 4.95, "with_it": 4.67}, "d_band_centre_of_the_bonded_atoms_when_clean_eV": 1.01, "largest_move_of_a_slab_atom_Å": 0.27, "wavenumbers_cm-1": "1238i 309 369 565 598 782 986 1515 3380", "structure_Å": "N1 0.00 0.00 0.48; H2 0.00 -0.27 1.47; H3 -1.34 -0.26 0.37; Ti(s) 1.14 -1.25 -0.99; Ti(s) -1.41 0.99 -1.07; Si(s) 1.10 1.38 0.08"}}, "run_times": ["a search for a fragment's poses with the learned potential PET-MAD (93 atoms): 158 s on 16 vCPUs (Intel Xeon).", "a search for a step's saddles with the learned potential PET-MAD (93 atoms): 1,102 s on 16 vCPUs (Intel Xeon).", "rev-vdW-DF2 search for a saddle and its ends in our DFT code, with the learned potential PET-MAD choosing the steps (93 atoms): 462 s on 16 vCPUs (AMD EPYC).", "rev-vdW-DF2 relaxation of a slab in our DFT code (90 atoms): 52 s on 16 vCPUs (Intel Xeon).", "rev-vdW-DF2 single point on a slab in our DFT code, with a search for lower electronic states, 3 runs (90 to 93 atoms): 19 to 778 s each on 16 vCPUs (AMD EPYC, Intel Xeon).", "r²SCAN+rVV10 single point on a slab in our DFT code, with a search for lower electronic states, 2 runs (90 to 93 atoms): 239 to 293 s each on 16 vCPUs (Intel Xeon).", "optB88-vdW single point on a slab in our DFT code, with a search for lower electronic states, 2 runs (90 to 93 atoms): 32 to 46 s each on 16 vCPUs (AMD EPYC).", "RPBE single point on a slab in our DFT code, with a search for lower electronic states, 2 runs (90 to 93 atoms): 36 to 59 s each on 16 vCPUs (AMD EPYC, Intel Xeon).", "searches for saddles and their ends with a learned potential, and not DFT (93 atoms): 14 s on one shared H100.", "rev-vdW-DF2 force constants of an adsorbate by finite differences in our DFT code (93 atoms): 200 s on 16 vCPUs (AMD EPYC)."]}